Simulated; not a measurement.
{"formula": "Ba7RhAu3", "space_group": "Cm", "property": "orbital make-up of the electronic states", "method": {"name": "r²SCAN, with Löwdin's projections of the states", "program": "our DFT code", "known_error": "In our tests on 61 crystals, our DFT code and VASP agreed within 0.05 eV on a centre and 1 point on a share nine times in ten, but another choice of orbitals often changes a share by 10 to 60% of itself, and typically moves a centre by 0.1 eV, or by 0.3 for an early metal's d and 0.7 for a metal's p."}, "notes": ["Our DFT code projects the states on free atoms' orbitals, made orthogonal by Löwdin's method, and our own script averages over energy, so counts and shares are approximate.", "A shell's centre is the mean energy of the middle 80% of its filled states, over all its element's atoms, and its marks are the means around their 10% and 90% points. Its count includes its share of the bonds, so a formally empty shell has one too.", "Energies are from the Fermi level, and states are counted down to −12 eV, or −17 for Ba 5p. A shell may have gaps between its marks, so its centre is a mean and needn't be a level. Weight in a distant band can pull a mark far out, and the centre too.", "Densities of states are of both spins, and are converged to about 5%, except beside narrow peaks and in dips. Those at the Fermi level are averaged over about 0.1 eV, so beside a steep edge they take in its tail.", "The rest of the states lies in shells that aren't named, such as most elements' outer s, or in no orbital, as between the atoms. Most metals' empty p shells aren't projected on, so their neighbours' counts and shares take in part of that weight.", "The empty d shell of Ba is projected on for the shares, and not for the counts.", "The d shell of Ba is wide enough to take in part of the neighbours' states, so its weight at the Fermi level can be too high.", "These states are calculated without spin–orbit coupling, which would split Au 5d and Ba 5p."], "values": {"filled_shells": {"Ba 5p": {"electrons_per_atom": 6.0, "centre_eV": -14.39, "lower_mark_eV": -14.8, "upper_mark_eV": -14.0}, "Rh 4d": {"electrons_per_atom": 9.1, "centre_eV": -1.91, "lower_mark_eV": -2.1, "upper_mark_eV": -1.7}, "Au 5d": {"electrons_per_atom": 9.9, "centre_eV": -4.6, "lower_mark_eV": -4.8, "upper_mark_eV": -4.3}}, "states_at_the_fermi_level_per_eV_per_atom": 0.65, "mean_states_per_eV_per_atom_in_ranges_from_the_fermi_level": {"−1.5 to 0 eV": 0.49, "−0.3 to 0 eV": 0.59, "0 to 0.3 eV": 0.79, "0 to 1.5 eV": 1.15}, "shares_at_the_fermi_level_percent": {"Ba 5d": 70, "Rh 4d": 2, "Au 5d": 1, "the rest": 27}, "states_at_the_fermi_level_per_eV_per_atom_of_its_element": {"Ba 5d": 0.71, "Rh 4d": 0.15, "Au 5d": 0.029}}, "structure": {"cell": {"a": 9.96, "b": 12.193, "c": 7.99, "beta": 114.05}, "sites": [["Ba", "2a", 0, 0, 0], ["Ba", "2a", 0.1799, 0, 0.6108], ["Ba", "2a", 0.5006, 0, 0.1522], ["Ba", "4b", 0.0901, 0.3401, 0.6686], ["Ba", "4b", 0.2631, 0.2537, 0.2332], ["Rh", "2a", 0.3284, 0, 0.3673], ["Au", "2a", 0.8148, 0, 0.5226], ["Au", "4b", 0.4091, 0.2274, 0.9249]], "relaxed_in": "r²SCAN", "starting_structure": "a calculated one from the Alexandria database"}, "ground_state": {"method": "r²SCAN", "program": "our DFT code", "energy_above_hull_meV_per_atom": 57, "magnetic_order": "none"}, "notes_on_the_results": {"notes": ["Within 1.5 eV of the Fermi level the density of states, per eV and atom and averaged over about 0.1 eV, is highest (1.35) at the upper end of that range. Unaveraged, it is under 0.002, as in a gap or a very light band, from about −1.53 to −1.13 eV."]}, "run_times": {"this_property": ["Our DFT code, r²SCAN single point with density of states, 2 runs (11 atoms, 5×5×5 k-mesh, 9×9×9 k-mesh for the density of states): 3.8 to 4.5 min each on 16 vCPUs (Intel Xeon).", "Of these, the runs added for the analysis of the shells (methods run: r²SCAN) used 72 vCPU-minutes.", "Of these, the runs added for the analysis of the Fermi level (methods run: r²SCAN) used 61 vCPU-minutes.", "A calculation may also rest on runs that weren't added for it."]}}